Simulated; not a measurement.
{"formula": "Lu2GeO5", "space_group": "Pnma", "property": "phonon spectrum", "method": {"name": "harmonic phonons by finite displacements in r²SCAN", "program": "The DFT code for the forces and phonopy 4.13 for the interpolation, with our own scripts for the force constants and sums", "known_error": "In our tests of r²SCAN on insulators without moments, the highest optical frequency at Γ, without any longitudinal shift, was typically 1.3% from the measured one (91 crystals) and the entropy at 298 K 1.2% (62), with nine in ten within about 6 and 4%, but one soft polar mode was 30% too low."}, "notes": ["The force constants are from frozen waves at 8 distinct wavevectors, on a superlattice that is at least 7 Å across.", "The LO–TO splitting is from Born charges and ε∞ found by perturbation theory with r²SCAN.", "The optical frequencies at Γ are without the shift of the longitudinal modes.", "On a superlattice under 10 Å across the displacements may be off by 5% or more, since it has few of the long waves on which they rest.", "The sums over the modes are given whether or not the crystal survives to each temperature, and leave out anharmonicity and thermal expansion.", "An instability between the calculated wavevectors could be missed, as could a weak one to a uniform strain.", "The Debye temperature is that of a Debye spectrum with the same mean frequency, and can lie far from the usual one, which rests on the sound waves.", "The dispersion's lines are in the reciprocal axes of the conventional cell, and run from Γ up to the wave that doubles the primitive cell. A point with * is interpolated, which is least sure for the lowest branches, and can make a real mode imaginary. At ζ = 0 the longitudinal modes have their shift for that direction. On a superlattice under 10 Å across, a low mode with * can be off by half or more, as one was in our test of HfVGe. Only the lowest and the highest modes are listed, and … stands for the rest.", "Wavevectors q are in the reciprocal axes of the conventional cell.", "The remaining notes are on the crystal's structure and ground state.", "The gap in r²SCAN is typically 20 to 30% too narrow, by our tests."], "caution": "The crystal's structure or ground state is in some doubt; see the notes after the results.", "values": {"has_imaginary_modes": false, "highest_frequency_cm-1": 847, "optical_frequencies_at_gamma_cm-1": [72, 76, 83, 85, 85, 86, 87, 99, 104, 104, 104, 106, 109, 115, 123, 123, 143, 145, 155, 157, 158, 161, 162, 166, 168, 189, 190, 199, 205, 223, 223, 229, 232, 241, 248, 259, 264, 277, 278, 281, 292, 308, 319, 328, 333, 335, 346, 354, 357, 361, 362, 367, 379, 381, 389, 395, 398, 398, 403, 410, 414, 419, 441, 442, 461, 468, 468, 479, 489, 489, 500, 506, 527, 531, 531, 549, 553, 645, 653, 653, 678, 694, 695, 695, 696, 697, 713, 731, 734, 795, 813, 814, 832], "highest_longitudinal_frequency_at_gamma_cm-1": 847, "frequencies_at_zone_boundary_cm-1": {"q = (0, 0, 1/2)": [43, 43, 52, 52, 77, 77, 88, 88, 93, 93, 96, 96, 102, 102, 108, 108, 116, 116, 134, 134, 149, 149, 156, 156, 163, 163, 164, 164, 187, 187, 206, 206, 228, 228, 233, 233, 244, 244, 265, 265, 278, 278, 284, 284, 319, 319, 330, 330, 351, 351, 359, 359, 362, 362, 380, 380, 383, 383, 388, 388, 406, 406, 413, 413, 433, 433, 462, 462, 480, 480, 480, 480, 501, 501, 529, 529, 542, 542, 547, 547, 649, 649, 686, 686, 695, 695, 695, 695, 720, 720, 736, 736, 800, 800, 829, 829], "q = (1/2, 0, 0)": [46, 46, 52, 52, 78, 78, 83, 83, 92, 92, 94, 94, 97, 97, 112, 112, 118, 118, 132, 132, 150, 150, 158, 158, 162, 162, 166, 166, 194, 194, 201, 201, 229, 229, 232, 232, 253, 253, 256, 256, 278, 278, 290, 290, 316, 316, 329, 329, 346, 346, 352, 352, 364, 364, 374, 374, 393, 393, 396, 396, 409, 409, 419, 419, 441, 441, 451, 451, 468, 468, 489, 489, 504, 504, 525, 525, 532, 532, 557, 557, 650, 650, 679, 679, 695, 695, 695, 695, 704, 704, 731, 731, 806, 806, 841, 841], "q = (1/2, 0, 1/2)": [56, 56, 65, 65, 72, 72, 77, 77, 95, 95, 104, 104, 108, 108, 111, 111, 112, 112, 123, 123, 146, 146, 160, 160, 161, 161, 164, 164, 195, 195, 205, 205, 227, 227, 231, 231, 252, 252, 259, 259, 278, 278, 287, 287, 310, 310, 328, 328, 356, 356, 358, 358, 361, 361, 376, 376, 390, 390, 392, 392, 412, 412, 416, 416, 433, 433, 451, 451, 479, 479, 480, 480, 504, 504, 527, 527, 543, 543, 547, 547, 654, 654, 682, 682, 695, 695, 695, 695, 714, 714, 723, 723, 805, 805, 838, 838], "q = (0, 1/2, 0)": [89, 89, 99, 99, 103, 103, 109, 109, 115, 115, 115, 115, 117, 117, 132, 132, 151, 151, 156, 156, 170, 170, 177, 177, 197, 197, 209, 209, 235, 235, 242, 242, 245, 245, 254, 254, 265, 265, 276, 276, 295, 295, 298, 298, 310, 310, 313, 313, 329, 329, 336, 336, 357, 357, 362, 362, 378, 378, 381, 381, 400, 400, 427, 427, 440, 440, 457, 457, 469, 469, 481, 481, 499, 499, 500, 500, 560, 560, 573, 573, 587, 587, 597, 597, 675, 675, 682, 682, 757, 757, 768, 768, 792, 792, 800, 800], "q = (0, 1/2, 1/2)": [89, 89, 104, 104, 105, 105, 106, 106, 115, 115, 116, 116, 119, 119, 129, 129, 152, 152, 164, 164, 166, 166, 169, 169, 197, 197, 208, 208, 236, 236, 238, 238, 249, 249, 257, 257, 258, 258, 275, 275, 296, 296, 299, 299, 313, 313, 315, 315, 325, 325, 334, 334, 357, 357, 365, 365, 367, 367, 382, 382, 413, 413, 422, 422, 448, 448, 460, 460, 471, 471, 480, 480, 502, 502, 510, 510, 537, 537, 550, 550, 604, 604, 606, 606, 674, 674, 684, 684, 757, 757, 768, 768, 792, 792, 800, 800], "q = (1/2, 1/2, 1/2)": [96, 96, 96, 96, 108, 108, 108, 108, 113, 113, 113, 113, 125, 125, 125, 125, 154, 154, 154, 154, 171, 171, 171, 171, 200, 200, 200, 200, 239, 239, 239, 239, 249, 249, 249, 249, 269, 269, 269, 269, 299, 299, 299, 299, 313, 313, 313, 313, 328, 328, 328, 328, 364, 364, 364, 364, 378, 378, 378, 378, 411, 411, 411, 411, 454, 454, 454, 454, 476, 476, 476, 476, 506, 506, 506, 506, 545, 545, 545, 545, 604, 604, 604, 604, 679, 679, 679, 679, 762, 762, 762, 762, 797, 797, 797, 797], "q = (1/2, 1/2, 0)": [96, 96, 96, 96, 106, 106, 106, 106, 111, 111, 111, 111, 127, 127, 127, 127, 150, 150, 150, 150, 177, 177, 177, 177, 201, 201, 201, 201, 240, 240, 240, 240, 250, 250, 250, 250, 270, 270, 270, 270, 297, 297, 297, 297, 309, 309, 309, 309, 335, 335, 335, 335, 365, 365, 365, 365, 378, 378, 378, 378, 410, 410, 410, 410, 446, 446, 446, 446, 476, 476, 476, 476, 501, 501, 501, 501, 568, 568, 568, 568, 592, 592, 592, 592, 679, 679, 679, 679, 762, 762, 762, 762, 797, 797, 797, 797]}, "dispersion_cm-1": {"(ζ, 0, 0)": {"ζ = 0": [0, 0, 0, 72, 76, 83, 85, 85, 86, 87, 100, 104, 104, 104, 106, 109, 116, "…", 736, 795, 813, 832, 847], "ζ = 1/4*": [24, 27, 44, 67, 73, 79, 80, 85, 89, 89, 92, 100, 101, 108, 110, "…", 734, 799, 811, 836, 845], "ζ = 1/2": [46, 46, 52, 52, 78, 78, 83, 83, 92, 92, 94, 94, 97, 97, 112, 112, 118, 118, 132, 132, 150, 150, 158, 158, 162, 162, 166, 166, 194, 194, "…", 695, 695, 704, 704, 731, 731, 806, 806, 841, 841]}, "(0, ζ, 0)": {"ζ = 0": [0, 0, 0, 72, 76, 83, 85, 85, 86, 87, 99, 104, 104, 104, 106, 109, 115, "…", 734, 795, 813, 814, 832], "ζ = 1/4*": [64, 73, 86, 90, 91, 95, 97, 98, 99, 102, 109, 110, 116, 118, 122, "…", 771, 798, 800, 800, 803], "ζ = 1/2": [89, 89, 99, 99, 103, 103, 109, 109, 115, 115, 115, 115, 117, 117, 132, 132, 151, 151, 156, 156, 170, 170, 177, 177, 197, 197, 209, 209, 235, 235, "…", 682, 682, 757, 757, 768, 768, 792, 792, 800, 800]}, "(0, 0, ζ)": {"ζ = 0": [0, 0, 0, 72, 76, 83, 85, 85, 86, 87, 99, 104, 104, 104, 106, 109, 115, "…", 734, 795, 813, 814, 836], "ζ = 1/4*": [22, 28, 42, 62, 71, 80, 85, 89, 91, 93, 97, 101, 105, 106, 107, "…", 736, 796, 806, 822, 834], "ζ = 1/2": [43, 43, 52, 52, 77, 77, 88, 88, 93, 93, 96, 96, 102, 102, 108, 108, 116, 116, 134, 134, 149, 149, 156, 156, 163, 163, 164, 164, 187, 187, "…", 695, 695, 720, 720, 736, 736, 800, 800, 829, 829]}}, "density_of_states": {"bin_width_cm-1": 50, "percent_of_modes": [0, 8, 13, 8, 8, 8, 8, 10, 7, 5, 6, 4, 2, 4, 2, 5, 2]}, "mean_frequency_cm-1": 357, "mean_frequency_by_element_cm-1": {"Lu": 135, "Ge": 300, "O": 458}, "debye_temperature_of_the_mean_frequency_K": 685, "widest_gap_cm-1": 16, "branch_groups": [{"branches": 92, "range_cm-1": [0, 776], "kinetic_energy_percent": {"O": 61, "Lu": 26, "Ge": 13}}, {"branches": 4, "range_cm-1": [792, 847], "kinetic_energy_percent": {"O": 93}}], "zero_point_energy_meV_per_atom": 66.5, "vibrational_free_energy_meV_per_atom": {"50 K": 66, "100 K": 65, "200 K": 55, "298 K": 38, "600 K": -49, "1000 K": -221}, "vibrational_entropy_J_per_K_mol_atoms": {"50 K": 1.4, "100 K": 5.1, "200 K": 13.1, "298 K": 19.9, "600 K": 34.9, "1000 K": 47.0}, "isochoric_heat_capacity_J_per_K_mol_atoms": {"50 K": 3.1, "100 K": 8.0, "200 K": 15.2, "298 K": 19.1, "600 K": 23.1, "1000 K": 24.2}, "isochoric_specific_heat_at_298_K_J_per_g_K": 0.303, "mean_on_site_force_constant_N_per_m": {"Lu": 231, "Ge": 510, "O": 228}, "rms_displacement_along_one_axis_at_298_K_Å": {"Lu": 0.062, "Ge": 0.056, "O": 0.074}, "rms_displacement_along_one_axis_at_0_K_Å": {"Lu": 0.029, "Ge": 0.032, "O": 0.053}, "rms_displacement_by_axis_at_298_K_Å": {"Lu": {"a": 0.064, "b": 0.058, "c": 0.062}, "Ge": {"a": 0.056, "b": 0.058, "c": 0.054}, "O": {"a": 0.075, "b": 0.069, "c": 0.076}}}, "structure": {"cell": {"a": 10.075, "b": 3.62, "c": 10.929}, "sites": [["Lu", "4c", 0.1124, 0.25, 0.2208], ["Lu", "4c", 0.136, 0.25, 0.5545], ["Ge", "4c", 0.173, 0.25, 0.8793], ["O", "4c", 0.004, 0.25, 0.8471], ["O", "4c", 0.2242, 0.25, 0.038], ["O", "4c", 0.2544, 0.25, 0.7298], ["O", "4c", 0.2691, 0.25, 0.3815], ["O", "4c", 0.493, 0.25, 0.1061]], "relaxed_in": "r²SCAN", "starting_structure": "a calculated one from the Materials Project"}, "ground_state": {"method": "r²SCAN", "program": "dft", "energy_above_hull_meV_per_atom": 18, "magnetic_order": "none"}, "notes_on_the_results": {"notes": ["The zone's boundary is listed only where a wave doubles the cell. The softest mode there has 71% of its kinetic energy on Lu, 15% on O and 14% on Ge, and moves the atoms mostly along a.", "The remaining notes are on the crystal's structure and ground state.", "Another structure of this formula, one from the Materials Project in space group P2_1/c, lies 5 meV per atom below the crystal."]}, "run_times": {"this_property": ["r²SCAN single point (32 atoms, 32 k-points): 36 s on 4 vCPUs (AMD EPYC).", "r²SCAN single point, 128 runs: from 13 s (32 atoms, 32 k-points) to 71 s (64 atoms, 16 k-points) on 16 vCPUs, summing to 64 min.", "r²SCAN DFPT permittivity and Born charges with their ground state (32 atoms, 32 k-points, further k-points of its own for the field's response): 32 s on 16 vCPUs (AMD EPYC).", "phonopy, phonon spectrum and thermal properties from given force constants (32 atoms): 6 s on 4 vCPUs (AMD EPYC).", "phonopy, phonon density of states from given force constants (32 atoms): 3 s on 4 vCPUs (AMD EPYC).", "phonopy, phonon dispersion from given force constants (32 atoms): 2 s on 4 vCPUs (AMD EPYC).", "Together these used 17 vCPU-hours."]}}